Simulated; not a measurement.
{"formula": "Sr2Ga3Ge", "space_group": "Fmmm", "property": "relaxed structure and formation energy", "method": {"name": "r²SCAN", "program": "dft", "known_error": "On alloys and other crystals with few anions or none in our tests, it missed measured formation enthalpies by 0.05 eV per atom and volumes by 1.5% on average. Its competing phases and elements may have used any of our builds. Put on one zero, their energies agreed within 0.13 meV per atom in nine of ten, but about one magnetic run in fifty ended in another state."}, "notes": ["A learned potential took the relaxation's first steps, and DFT finished it. No distortion of lower symmetry was looked for, except any that an order of spins or orbitals brings, so the crystal may be unstable against one.", "The hull is built from a list of measured and predicted phases of these elements, in the same method. Most of those were relaxed by a learned potential and then loosely by DFT, which in a few left the potential's cell as it was.", "The states at the Fermi level are averaged over about 0.1 eV.", "A label such as Sr1 counts that element's sites, in the structure's order.", "The formation energy is relative to fcc Sr (ferromagnetic in r²SCAN, unlike the real metal; the moments lower that metal by about 8 meV per Sr atom), α-Ga and diamond Ge.", "Our list of phases has no other structure of this formula, so none was compared."], "structure": {"cell": {"a": 8.566, "b": 9.512, "c": 14.837}, "sites": [["Sr", "8f", 0.25, 0.25, 0.25], ["Sr", "8h", 0, 0.2436, 0], ["Ga", "8i", 0, 0, 0.3346], ["Ga", "16n", 0.2477, 0, 0.4171], ["Ge", "8i", 0, 0, 0.1672]], "relaxed_in": "r²SCAN", "before_relaxation": {"source": "a calculated one from the Open Quantum Materials Database", "space_group": "Fmmm", "cell": {"a": 8.66, "b": 9.509, "c": 14.995}, "sites": [["Sr", "8f", 0.25, 0.25, 0.25], ["Sr", "8h", 0, 0.244, 0], ["Ga", "8i", 0, 0, 0.3346], ["Ga", "16n", 0.248, 0, 0.4171], ["Ge", "8i", 0, 0, 0.1672]]}}, "values": {"formation_energy_eV_per_atom": -0.648, "energy_above_hull_meV_per_atom": 0, "cohesive_energy_eV_per_atom": 3.31, "band_gap_eV": 0.0, "states_at_fermi_level_per_eV_per_atom": 0.22, "unenhanced_sommerfeld_coefficient_mJ_per_K2_per_mol_of_atoms": 0.52, "density_g_per_cm3": 5.02, "volume_Å3_per_atom": 25.19, "magnetic_order": "none", "dimensions_of_bonding": 3, "is_polar": false, "nearest_neighbours_Å": {"Ga–Ga": 2.45, "Ga–Ge": 2.48, "Sr–Ge": 3.39}, "neighbours": {"Sr1": "4 Ge at 3.43 Å and 8 Ga at 3.44 Å", "Sr2": "2 Ge at 3.39 Å and 10 Ga (4 at 3.40 and 6 at 3.46 Å)", "Ga1": "2 Ga at 2.45 Å, 1 Ge at 2.48 Å and 6 Sr (4 at 3.44 and 2 at 3.46 Å)", "Ga2": "2 Ga at 2.45 and 2.46 Å, 1 Ge at 2.50 Å and 6 Sr (2 at 3.40, 2 at 3.44 and 2 at 3.46 Å)", "Ge": "3 Ga (1 at 2.48 and 2 at 2.50 Å) and 6 Sr (2 at 3.39 and 4 at 3.43 Å)"}, "lowest_mixture_of_other_formulas": [{"formula": "Sr3Ga4Ge2", "space_group": "C2/m", "share_of_atoms": 0.75, "formation_energy_eV_per_atom": -0.642, "structure_is_from": "Alexandria"}, {"formula": "SrGa2", "space_group": "P6/mmm", "share_of_atoms": 0.25, "formation_energy_eV_per_atom": -0.602, "structure_is_from": "the Materials Project"}], "energy_above_that_mixture_meV_per_atom": -15}, "notes_on_the_results": {"notes": ["The relaxed crystal is itself among the listed phases, one from OQMD.", "No moments survive from a start with parallel spins.", "Its electrons could fill whole bands, but these overlap the next by at least 1.43 eV."]}, "run_times": {"relaxation_and_ground_state": ["The learned potential PET-MAD, first guess at the structure, which DFT may not use (12 atoms): 23 s on 4 vCPUs (Intel Xeon).", "r²SCAN single point, 3 runs (12 atoms): from 12 s (128 k-points, light settings) to 20 s (128 k-points, spin-polarised, light settings) on 4 vCPUs (AMD EPYC), summing to 46 s.", "r²SCAN single point (12 atoms, 288 k-points): 10 s on 16 vCPUs (AMD EPYC).", "r²SCAN relaxation (12 atoms, 147 k-points, 5 steps): 12 s on 16 vCPUs (AMD EPYC).", "r²SCAN single point with band energies (12 atoms, 144 k-points, bands at 137 k-points): 19 s on 16 vCPUs (AMD EPYC).", "Together these used 16 vCPU-minutes."]}}